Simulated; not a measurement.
{"formula": "CsPbCrCl6", "space_group": "P312", "property": "refractive index and optical absorption", "method": {"name": "r²SCAN+U+rVV10 by independent particles, moved to HSE06's gap, without excitons, local fields, phonons or spin–orbit coupling", "program": "dft", "known_error": "We have no test on magnets, and in our tests on 54 other crystals with direct gaps over 1.2 eV, it missed the refractive index measured below the gap by 3% on average."}, "notes": ["In a magnet one shift for all transitions is crude, and those within an ion's own shell, which colour many such crystals, are missing. If p, d or f levels of Pb form a band edge, spin–orbit coupling mixes them, which can brighten a weak or forbidden transition, though not one that parity forbids, and can shrink the spread between polarisations.", "The onsets share the error of HSE06's gap. In our tests on 44 magnetic insulators of 3d metals, HSE06 missed the measured gap, mostly an edge of absorption, by 0.7 eV on average, and was usually too wide.", "The remaining notes are on the crystal's structure and ground state.", "In our tests on five chlorides and bromides, the gap in r²SCAN with a U was up to 1.5 eV too narrow.", "r²SCAN+U+rVV10 can choose the wrong magnetic order, or give one to a crystal that really has none."], "caution": "Some of these results are doubtful; see the notes after them.", "values": {"refractive_index_at_long_wavelengths": 1.77, "electronic_permittivity": 3.13, "refractive_index_at_589_nm": 1.82, "refractive_index_at_589_nm_by_polarisation": {"across c": 1.84, "along c": 1.77}, "birefringence_at_long_wavelengths": 0.055, "birefringence_at_589_nm": 0.063, "abbe_number": 23, "onset_of_direct_absorption_at_1_per_μm_eV": 3.53, "onset_above_band_gap_eV": 0.07, "onset_of_direct_absorption_at_10_per_μm_eV": 4.75, "direct_absorption_at_589_nm_per_μm": 0, "efficiency_of_an_ideal_solar_cell_0.5_μm_thick_by_direct_absorption_percent": 0.4}, "structure": {"cell": {"a": 6.936, "c": 7.329}, "sites": [["Cs", "1a", 0, 0, 0], ["Pb", "1d", "1/3", "2/3", 0.5], ["Cr", "1f", "2/3", "1/3", 0.5], ["Cl", "6l", 0.3938, 0.0552, 0.6909]], "relaxed_in": "r²SCAN+U+rVV10 (U = 1 eV on Cr)", "starting_structure": "a calculated one from the Alexandria database"}, "ground_state": {"method": "r²SCAN+U+rVV10", "program": "dft", "energy_above_hull_meV_per_atom": 86, "magnetic_order": "antiferromagnetic"}, "notes_on_the_results": {"notes": ["Every transition is moved up by 0.95 eV, which makes the least direct gap 3.48 eV, as in HSE06. That is also its band gap, to within 0.02 eV.", "The transition across r²SCAN+U+rVV10's least direct gap is forbidden or nearly so: its Kane energy 2|p|²/m is under 0.01 eV. The first transition at that point whose mean Kane energy is 1 eV or more lies 1.53 eV higher.", "Some polarisation reaches 1 per μm at 3.50 eV, but from 3.63 to 4.14 eV none does, and only at 4.19 eV do they all. By axis, it is first reached at 3.52 eV across c and 4.15 eV along c. In between, the strongest absorption falls back to 0.00 per μm, at 3.90 eV.", "Up to 10 eV, the mean ε₂, smoothed by 0.1 eV, has peaks of 0.50 at 4.4 eV, 2.7 at 5.0 eV, 6.2 at 6.6 eV and 3.7 at 7.5 eV.", "The order of its spins splits polarisations that the given structure makes alike, so the spread of the onsets is unsure, and the birefringence may owe something to that order.", "A weaker band lies below the main absorption, and the onset at 1 per μm may be either's."]}, "run_times": {"this_property": ["HSE06 single point with band energies (18 atoms, 12 k-points, bands at 3 k-points, spin-polarised): 2.6 min on 16 vCPUs (Intel Xeon).", "r²SCAN+U+rVV10 single point with independent-particle optics (18 atoms, 96 k-points, 194 bands, k·p interpolation between the k-points, spin-polarised): 4.3 min on 16 vCPUs (Intel Xeon).", "r²SCAN+U+rVV10 single point with independent-particle optics (18 atoms, 96 k-points, 1 k-point for the optics, 53 empty bands, spin-polarised): 3.6 min on 16 vCPUs (Intel Xeon).", "Together these used 2.8 vCPU-hours."]}}